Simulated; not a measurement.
{"formula": "Li2CeF6", "space_group": "P-31m", "property": "spin–orbit splittings at the band edges", "method": {"name": "r²SCAN with spin–orbit coupling", "program": "our DFT code", "known_error": "In our tests on 11 semiconductors with no atom heavier than tellurium, r²SCAN's split-off energies were typically 5% under the measured ones (in Carrier and Wei, arXiv:cond-mat/0403409), while its gaps are usually too narrow, and its spin splittings have had only one test against measurement (Sakano et al., arXiv:1205.3005)."}, "notes": ["The bands, and so the gap, were made self-consistent with spin–orbit coupling, with no atom moved.", "The crystal has an inversion, which with time reversal keeps every level twofold, so no band's spins are split.", "Coordinates of k are in the reciprocal axes of the conventional cell.", "The remaining notes are on the crystal's structure and ground state.", "The gap of a halide in r²SCAN is typically 25 to 35% too narrow, by our tests."], "values": {"r²SCAN_gap_without_the_coupling_eV": 3.16, "r²SCAN_gap_with_the_coupling_eV": 3.07, "valence_top_at": "near k = (0.24, −0.01, 0.01)", "conduction_bottom_at": "near k = (0.67, −0.33, 0.42)", "valence_spin_splitting_meV": 0, "valence_spin_splitting_coefficient_α_eV_Å": 0, "conduction_spin_splitting_meV": 0, "conduction_spin_splitting_coefficient_α_eV_Å": 0}, "structure": {"cell": {"a": 5.039, "c": 4.873}, "sites": [["Li", "2c", "1/3", "2/3", 0], ["Ce", "1b", 0, 0, 0.5], ["F", "6k", 0.3463, 0, 0.2326]], "relaxed_in": "r²SCAN", "starting_structure": "a calculated one, made by putting other elements into a structure from the Materials Project or the Crystallography Open Database and relaxing it with the learned potential PET-OMat"}, "ground_state": {"method": "r²SCAN", "program": "our DFT code", "energy_above_hull_meV_per_atom": 3, "magnetic_order": "none"}, "repeats": [{"of": "a study of the band edges with spin–orbit coupling", "report": ["VASP calculated the crystal again in r²SCAN with spin–orbit coupling, self-consistently and with no atom moved. VASP's levels were taken at the k-points of our DFT code's edges. The bands without the coupling are our DFT code's.", "Band gap with the coupling: 2.98 eV, indirect, from a point near k = (0.24, −0.01, 0.01) to a point near k = (0.67, −0.33, 0.42). At the valence edge's k-point the direct gap is only 8.4 meV wider. Here k is in the reciprocal axes of the conventional cell.", "Without the coupling, neither edge is a threefold level that lies clear of the other bands, so no split-off energy is given.", "The crystal has an inversion, which with time reversal keeps every level twofold, so no band's spins are split."]}], "notes_on_the_results": {"notes": ["Without the coupling, neither edge is a threefold level that lies clear of the other bands, so no split-off energy is given."]}, "run_times": {"this_property": ["Our DFT code, r²SCAN+SOC single point with band energies (9 atoms, 96 k-points, with a search for the band edges over many further k-points): 5 s on 16 vCPUs (AMD EPYC)."]}}